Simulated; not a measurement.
{"step": "Ni(dmap)* → Ni(CH3N(CH3)CH2C(CH3)O)* + H*", "abbreviations": {"dmap": "1-dimethylamino-2-propoxide, C5H12NO"}, "face": "Ni₂Al₃(10-11)", "about": "Part of a network of reactions for the thermal atomic layer deposition of Ni2Al3 on itself. The slab was cut from the crystal at rev-vdW-DF2's lattice (a = 4.023, c = 4.895 Å), and is 8.5 Å thick, with its lowest 56% of atoms held and Al outermost. In rev-vdW-DF2 it had the lowest surface energy of 27 endings of 9 low-index faces that aren't polar, each in its smallest cell, at chemical potentials midway between those of the film's equilibria with its two neighbouring solids. In rev-vdW-DF2's tests of this slab with Cl, CO and an adatom, a finer k-mesh than the energies' moved an energy of adsorption by up to 0.01 eV (0.9%), a wider cell (where the site was the same) by 0.01 eV (0.9%), and more held layers by 0.04 eV (2.9%), where the percentages are of those energies' mean size.", "method": "Plane-wave PAW DFT in our DFT code. rev-vdW-DF2 made the structures and vibrations, from starts that learned potentials proposed, and r²SCAN+rVV10, optB88-vdW and RPBE are single points on those structures. optB88-vdW is close kin to rev-vdW-DF2, so their agreement shows little, and RPBE has no dispersion, so it binds large fragments too weakly. A star marks what is adsorbed. Each fragment is alone in its cell on a clean face, where a film that grows is crowded and rough. Energies are electronic, with no zero-point energy unless they say so. The slab is Al60Ni30, with its lowest 50 atoms held, in a cell of 1.21 nm² by 27.5 Å, with a dipole correction. Its k-mesh is 2×2 shifted for structures and 3×3 for energies, which are extrapolated from a Gaussian smearing of 0.2 eV. Each energy had a search for lower electronic states. rev-vdW-DF2's also tested for a magnet, and the other methods have spin only where it found one. Wavenumbers are with the slab held still, so by the reduced mass the stretch of a bond to one of its atoms is too low, by up to about half where that atom is much the lighter. Reactants and products are each at their lowest found, and apart, from runs that aren't among those timed here. Atoms count as bonded within 1.22 times the sum of their covalent radii plus 0.1 Å, and hollows of different stacking aren't told apart.", "search": "The learned potential PET-MAD began 18 scans and 40 guesses with the bonds half made, and refined the lowest, which it also tried at 24 other places. Another learned potential climbed from 32 copies of the lowest tops. DFT tried 4 of the lowest paths, and a lower one may exist. Moves between sites and conformers are taken to be faster than the step. One calculator jumped between all these structures, which is the likely cause of any warning on its trajectory's energy.", "known_errors": ["Against 15 barriers of small molecules on Ru, Rh, Ir and NiAl, derived from measurements (three are those of functionals that match molecular beams, one of them RPBE), the mean absolute error was 0.41 eV (46% of the mean size) in rev-vdW-DF2, 0.50 (55%) in r²SCAN+rVV10, 0.35 (39%) in optB88-vdW and 0.16 (18%) in RPBE. On average rev-vdW-DF2 put the 7 from the gas 0.56 eV (77%) too low, the 5 splittings on the surface 0.29 eV (31%) too low and the 3 recombinations 0.28 eV (22%) too high. In rev-vdW-DF2, 29 differences between them of over 0.2 eV (0.87 on average) were 58% off, and 86% had the right sign. So rev-vdW-DF2 missed our pass mark (0.2 eV and 25%, with differences under 50% off and 85% right in sign). RPBE met it. Trends between faces are barely tested. No measured case had a halogen, a precursor or a large ligand, or was on Mo or a silicide.", "In all 26 whole reactions that were checked against tabulated enthalpies (of metal halides, carbonyls and RuO₄), all four methods put the way from the gaseous precursor to the film too far uphill, by a mean 1.6 to 1.9 eV a molecule (47% to 57% of the mean size). Their spread doesn't show this error, and how it's shared among the steps is unknown.", "A random 162 steps were searched again on PET-MAD alone, about three times as hard and from another seed. In rev-vdW-DF2 its top was over 0.1 eV lower (about 14% of a typical barrier) in 24, and that much higher in 11. Only 10 of the lower ones were converged saddles that lead to the products, and those were at most 0.5 eV lower.", "As a test of the program alone, VASP made r²SCAN+rVV10 single points on the same structures for 1099 steps of smaller fragments without spin. Its barriers differed from our DFT code's by a mean 0.004 eV (0.6% of their mean size), and by at most 0.03."], "outcome": "The top is a saddle that was converged on DFT's forces, with a negative curvature along its mode. DFT relaxations from its two sides gave the structures before and after it. Those could stop at 0.05 eV/Å, so either may be a shelf and no true minimum.", "top_above_the_reactants_eV": {"rev-vdW-DF2": 1.5, "r²SCAN+rVV10": 1.49, "optB88-vdW": 1.47, "RPBE": 1.59, "range": "0.12 eV, 8% of their mean size (0.03 eV without RPBE)"}, "reaction_energy_eV": {"rev-vdW-DF2": 0.43, "r²SCAN+rVV10": 0.46, "optB88-vdW": 0.37, "RPBE": 0.55, "range": "0.18 eV, 40% of their mean size (0.09 eV without RPBE)", "signs": "agree"}, "rates": {"about": "By transition-state theory, at kT/h over the highest in free energy of the top and the two sides, with no tunnelling, diffusion or count of equivalent paths. Where two fragments meet, a constant is per site, and is to be multiplied by both coverages. The adsorbate's atoms vibrate harmonically on a rigid slab, with imaginary modes and those under 50 cm⁻¹ raised to that, which understates the entropy of what is loosely bound.", "°C": [200, 300, 400], "forward": {"rev-vdW-DF2_zero_point_change_to_the_top_eV": -0.23, "rev-vdW-DF2_prefactor_over_the_top_at_300_°C_per_s": "1.2e+13", "log10_rate_constant_per_s": {"rev-vdW-DF2": [-0.5, 1.9, 3.7], "r²SCAN+rVV10": [-0.5, 1.9, 3.7], "optB88-vdW": [-0.3, 2.1, 3.8], "RPBE": [-1.5, 1.1, 3.0], "range": [1.2, 1.0, 0.8], "range_without_RPBE": [0.2, 0.2, 0.1]}}, "backward": {"rev-vdW-DF2_zero_point_change_to_the_top_eV": -0.04, "rev-vdW-DF2_prefactor_over_the_top_at_300_°C_per_s": "2.0e+13", "log10_rate_constant_per_s": {"rev-vdW-DF2": [2.3, 4.3, 5.7], "r²SCAN+rVV10": [2.7, 4.6, 5.9], "optB88-vdW": [1.9, 4.0, 5.4], "RPBE": [2.6, 4.5, 5.9], "range": [0.8, 0.6, 0.5], "range_without_RPBE": [0.8, 0.6, 0.5]}}}, "in_rev-vdW-DF2": {"apart": {"Ni(dmap)*": "Ni to 4 Al; O to 2 Al", "Ni(CH3N(CH3)CH2C(CH3)O)*": "Ni to 4 Al; C to 1 Al; O to 1 Al", "H*": "H to 1 Al"}, "along_the_path": {"before": {"eV_against_the_top_on_the_structures_mesh": -1.35, "parting_C6–H7_Å": 1.11, "bonded": "Ni to 4 Al; O to 2 Al"}, "top": {"eV_against_the_top_on_the_structures_mesh": 0.0, "parting_C6–H7_Å": 2.18, "bonded": "Ni to 4 Al; H to 1 Al; O to 2 Al"}, "after": {"eV_against_the_top_on_the_structures_mesh": -0.14, "parting_C6–H7_Å": 3.71, "bonded": "Ni to 4 Al; H to 1 Al; O to 2 Al"}}, "at_the_top": {"bonds_to_the_slab_Å": {"Ni1–Al(s)": [2.35, 2.39, 2.39, 2.4], "H7–Al(s)": [1.66], "O8–Al(s)": [2.0, 2.05]}, "own_bonds_Å": {"C2–C6": 1.48, "C6–O8": 1.33, "C6–C9": 1.5, "Ni1–N12": 2.05, "C9–N12": 1.5, "N12–C13": 1.48, "N12–C17": 1.48}, "bader_charge_e": -3.01, "bader_charges_e": {"Ni1": -1.65, "C2": 0.02, "C6": 0.59, "O8": -1.41, "C9": 0.29, "N12": -0.93, "C13": 0.3, "C17": 0.29}, "work_function_eV": {"clean": 3.87, "with_it": 2.92}, "moment_of_the_cell_μB": 0.45, "largest_move_of_a_slab_atom_Å": 0.25, "wavenumbers_cm-1": "205i 47 85 96 125 137 144 161 176 191 204 230 258 260 274 293 356 389 443 471 523 586 613 791 831 911 938 974 981 1003 1078 1120 1142 1201 1210 1228 1277 1342 1346 1382 1387 1406 1413 1417 1426 1431 1444 1447 1491 2826 2857 2865 2874 2881 2903 2996 3003 3026 3036 3045", "structure_Å": "Ni1 0.00 0.00 1.48; C2 2.84 3.60 3.41; H3 3.13 4.46 2.77; H4 2.44 3.98 4.36; H5 3.78 3.04 3.61; C6 1.86 2.75 2.70; H7 0.69 4.34 1.77; O8 2.25 2.21 1.55; C9 0.60 2.23 3.33; H10 0.57 2.60 4.37; H11 -0.31 2.59 2.81; N12 0.48 0.73 3.33; C13 1.69 0.10 3.90; H14 1.88 0.46 4.93; H15 2.56 0.33 3.26; H16 1.55 -0.99 3.91; C17 -0.69 0.38 4.16; H18 -0.84 -0.71 4.14; H19 -0.54 0.70 5.21; H20 -1.59 0.87 3.76; Al(s) -1.64 0.98 0.04; Al(s) 1.59 -0.97 -0.02; Al(s) 1.01 1.66 0.09; Al(s) -1.00 -1.60 0.08; Al(s) 0.39 4.62 0.16; Al(s) 3.69 2.54 0.13"}}, "run_times": ["a search for a fragment's poses with the learned potential PET-MAD (110 atoms): 1,114 s on 16 vCPUs (Intel Xeon).", "a search for a step's saddles with the learned potential PET-MAD (110 atoms): 1,761 s on 16 vCPUs (Intel Xeon).", "rev-vdW-DF2 search for a saddle and its ends in our DFT code, with the learned potential PET-MAD choosing the steps, 2 runs (110 atoms): 1,240 to 3,633 s each on 16 vCPUs (AMD EPYC, Intel Xeon).", "rev-vdW-DF2 relaxation of a slab in our DFT code (90 atoms): 31 s on 16 vCPUs (AMD EPYC).", "rev-vdW-DF2 single point on a slab in our DFT code, with a search for lower electronic states, 3 runs (90 to 110 atoms): 22 to 727 s each on 16 vCPUs (AMD EPYC, Intel Xeon).", "r²SCAN+rVV10 single point on a slab in our DFT code, with a search for lower electronic states (90 atoms): 209 s on 16 vCPUs (Intel Xeon).", "optB88-vdW single point on a slab in our DFT code, with a search for lower electronic states (90 atoms): 123 s on 16 vCPUs (Intel Xeon).", "RPBE single point on a slab in our DFT code, with a search for lower electronic states (90 atoms): 205 s on 16 vCPUs (Intel Xeon).", "searches for saddles and their ends with a learned potential, and not DFT (110 atoms): 20 s on one shared H100.", "r²SCAN+rVV10 single point on a slab in our DFT code, with a search for lower electronic states (110 atoms): 371 s on 32 vCPUs (AMD EPYC).", "optB88-vdW single point on a slab in our DFT code, with a search for lower electronic states (110 atoms): 174 s on 32 vCPUs (AMD EPYC).", "RPBE single point on a slab in our DFT code, with a search for lower electronic states (110 atoms): 113 s on 32 vCPUs (AMD EPYC).", "rev-vdW-DF2 force constants of an adsorbate by finite differences in our DFT code, 4 runs (110 atoms): 500 to 2,215 s each on 16 vCPUs (AMD EPYC, Intel Xeon)."]}